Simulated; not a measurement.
{"formula": "BaIrGa3", "space_group": "Imma", "property": "relaxed structure and formation energy", "method": {"name": "r²SCAN", "program": "dft", "known_error": "On alloys and other crystals with few anions or none in our tests, it missed measured formation enthalpies by 0.05 eV per atom and volumes by 1.5% on average. Its competing phases and elements may have used one too. Put on one zero, their energies agreed within 0.13 meV per atom in nine of ten, but about one magnetic run in fifty ended in another state."}, "notes": ["A learned potential took the relaxation's first steps, and DFT finished it. No distortion of lower symmetry was looked for, except any that an order of spins or orbitals brings, so the crystal may be unstable against one.", "The values with spin–orbit coupling rest on a further run, with no atom moved. All the others leave it out.", "The hull is built from a list of measured and predicted phases of these elements, in the same method. Most of those were relaxed by a learned potential and then loosely by DFT, which in a few left the potential's cell as it was.", "In our tests the cohesive energies of 22 transition metals missed by 0.4 eV per atom on average, and a compound carries its elements' errors in proportion.", "The states at the Fermi level are averaged over about 0.1 eV.", "A label such as Ga1 counts that element's sites, in the structure's order.", "The formation energy is relative to bcc Ba, fcc Ir and α-Ga.", "Our list of phases has no other structure of this formula, so none was compared."], "structure": {"cell": {"a": 6.267, "b": 9.711, "c": 7.294}, "sites": [["Ba", "4e", 0, 0.25, 0.4039], ["Ir", "4a", 0, 0, 0], ["Ga", "4e", 0, 0.25, 0.9189], ["Ga", "8g", 0.25, 0.5528, 0.25]], "relaxed_in": "r²SCAN", "before_relaxation": {"source": "a calculated one from the Open Quantum Materials Database", "space_group": "Imma", "cell": {"a": 6.381, "b": 9.786, "c": 7.33}, "sites": [["Ba", "4e", 0, 0.25, 0.4104], ["Ir", "4a", 0, 0, 0], ["Ga", "4e", 0, 0.25, 0.922], ["Ga", "8g", 0.25, 0.5491, 0.25]]}}, "values": {"formation_energy_eV_per_atom": -0.594, "energy_above_hull_meV_per_atom": 0, "cohesive_energy_eV_per_atom": 4.13, "band_gap_eV": 0.0, "states_at_fermi_level_per_eV_per_atom": 0.27, "unenhanced_sommerfeld_coefficient_mJ_per_K2_per_mol_of_atoms": 0.63, "density_g_per_cm3": 8.06, "volume_Å3_per_atom": 22.2, "magnetic_order": "none", "formation_energy_with_spin_orbit_eV_per_atom": -0.589, "band_gap_with_spin_orbit_eV": 0.0, "states_at_fermi_level_with_spin_orbit_per_eV_per_atom": 0.26, "dimensions_of_bonding": 3, "is_polar": false, "nearest_neighbours_Å": {"Ir–Ga": 2.46, "Ba–Ga": 3.39}, "neighbours": {"Ba": "12 Ga at 3.39 to 3.76 Å, 2 Ir at 3.82 Å and 2 Ba at 3.85 Å", "Ir": "6 Ga (4 at 2.46 and 2 at 2.50 Å)", "Ga1": "2 Ir at 2.50 Å (153° apart), 4 Ga at 2.76 Å and 4 Ba (2 at 3.39, 1 at 3.54 and 1 at 3.76 Å)", "Ga2": "2 Ir at 2.46 Å (156° apart), 4 Ga (2 at 2.76 and 2 at 3.13 Å) and 4 Ba (2 at 3.52 and 2 at 3.53 Å)"}, "lowest_mixture_of_other_formulas": [{"formula": "BaIr2Ga3", "space_group": "Cmcm", "share_of_atoms": 0.6, "formation_energy_eV_per_atom": -0.632, "structure_is_from": "OQMD"}, {"formula": "BaGa4", "space_group": "I4/mmm", "share_of_atoms": 0.25, "formation_energy_eV_per_atom": -0.509, "structure_is_from": "the Materials Project"}, {"formula": "BaGa2", "space_group": "P6/mmm", "share_of_atoms": 0.15, "formation_energy_eV_per_atom": -0.577, "structure_is_from": "the Materials Project"}], "energy_above_that_mixture_meV_per_atom": -1}, "notes_on_the_results": {"notes": ["No lower state came from starting with parallel or opposed spins.", "It has no gap, as the valence and conduction bands overlap, by at least 0.41 eV.", "With spin–orbit coupling it has no gap, as the valence and conduction bands overlap by at least 0.39 eV. Without it there is none, as they overlap by at least 0.41 eV. The two overlaps come from different k-points, so a change in them needn't all be the coupling's."]}, "run_times": {"relaxation_and_ground_state": ["The learned potential PET-MAD, first guess at the structure, which DFT may not use (10 atoms): 11 s on 4 vCPUs (Intel Xeon).", "r²SCAN single point, 11 runs: from 7 s (10 atoms, 144 k-points, spin-polarised, light settings) to 54 s (20 atoms, 72 k-points, spin-polarised, light settings) on 4 vCPUs, summing to 4.2 min.", "r²SCAN relaxation (10 atoms, 192 k-points, 6 steps): 19 s on 4 vCPUs (AMD EPYC 9R45).", "r²SCAN single point with band energies, 4 runs (10 atoms, 192 k-points): from 11 s (bands at 17 k-points) to 2.1 min (bands at 597 k-points) on 4 vCPUs, summing to 3.7 min.", "r²SCAN single point with density of states (10 atoms, 75 k-points, 600-point k-mesh for the density of states): 18 s on 4 vCPUs (AMD EPYC 9R45).", "r²SCAN+SOC single point with density of states (10 atoms, 75 k-points, 600-point k-mesh for the density of states): 4 s on one H100 GPU.", "r²SCAN+SOC single point with band energies (10 atoms, 75 k-points, bands at 12 k-points): 12 s on 16 vCPUs (AMD EPYC).", "Together these used 38 vCPU-minutes and 4 s of an H100."]}}